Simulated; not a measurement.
{"property": "capture of carriers at a defect's level", "host": "α-Al₂O₃", "formula": "Al2O3", "space_group": "R-3c", "defect": "C on a site of O next to Ge on a site of Al", "symbol": "C_O–Ge_Al", "level": "(+3/+2)", "method": "Every value is calculated by DFT, and not measured, in our plane-wave PAW DFT code. Each is under its method's name: the screened hybrid HSE06; DD-r²SCAN, which is r²SCAN with a share of 1/ε∞ = 0.322 of unscreened exact exchange; the middle-range hybrid HISS; or plain r²SCAN, whose gap is too narrow. The cell has 190 sites, on r²SCAN's lattice, with one mean-value k-point and smooth cutoffs centred on 510 eV (HSE06 and HISS) and 540 eV (DD-r²SCAN and r²SCAN). Each charge's start came from a search of many sites, shapes and spins in r²SCAN and HSE06, on an earlier build. HSE06 relaxed those starts. To find two states that a downhill path joins, one charge's structure is then given the other charge and relaxed. Each method relaxed both states at those spins, and followed each along the line through the minima, with closed shells kept unpolarised. Lower electronic states were searched for at both minima's structures, and not at the other points. The points take a looser SCF tolerance than the default, which moved a test's energy by under 0.2 meV. Where the carrier leaves its orbital on the defect, the difference of the two curves is extended as a straight line. Levels have Kumagai and Oba's correction (Phys. Rev. B 89, 195205), and count from that method's own band edges. The ions beyond the cell are added, as a second vibration that a point charge displaces, to the relaxation energies, Huang–Rhys factors, light, barriers and cross-sections. Cross-sections follow Alkauskas, Yan and Van de Walle (Phys. Rev. B 90, 075202), on each method's anharmonic curves. All take HSE06's electron–phonon coupling with the bands within 26 meV of the edge, uncorrected for the cell's charge, and a point charge's Sommerfeld factor at HSE06's harmonic mean mass. That analysis is by our own code. There is no spin–orbit coupling, dispersion term, vibrational entropy or narrowing of the gap by vibrations.", "lab_check": {"result": "This kind missed most of the marks that were set before it was compared with measurements. Only its levels passed. The figures are HSE06's, mostly for Si, Ge and GaN, and no gate oxide or silicon nitride was checked.", "levels": "Passed in HSE06 and DD-r²SCAN, and missed in the other two. 55 of 57 were found, and missed by 0.13 eV on average (10% of the gap), and by up to 0.67. DD-r²SCAN's missed by 0.13, HISS's by 0.18 and r²SCAN's by 0.28. Differences within a host missed by 0.14 eV, which is 90% of their mean size, though those over 0.2 eV had the right sign in 93% of pairs. The only three in oxides (Ga₂O₃ and ZnO) were all about 0.4 eV too shallow (34 to 71% of their depth). HSE06's gaps of GaN and AlN are 8% too narrow, and the other hybrids' 5 to 16% too wide. Oxides' gaps may be further off.", "relaxation_energies": "Missed. 20 were too large by 0.17 eV on average (53% of the measured mean), as an offset and not a factor, and the other hybrids' were larger still. In GaN about 0.07 eV of that comes from how the measured ones are defined. Changes within a host were good to 28%, and those over 0.1 eV had the right sign in 96% of pairs. Ten phonon energies were 37% too low, largely as they leave out the ions beyond the cell.", "light": "Missed. All 16 energies were too low, by 0.45 eV on average (17%; DD-r²SCAN's missed by 12% and HISS's by 11%) and by up to 1.3 in ZnO, though changes over 0.2 eV within a host all had the right sign. Ten widths in GaN were within 11% on average, but their order was unreliable.", "cross_sections": "Missed badly. 30 of 44 got a value. The 16 that release under three times their relaxation energy were off by a median factor of 10, and by up to 10⁵. The other 14 were off by a median factor of about 6,000, and by up to 10¹⁰ or more, nearly all too low, as were all 7 at attractive centres.", "barriers": "Missed. The cross-sections' own had a value for only 11, which missed by 0.02 eV on average, or as much as their size. Of the 16 classical barriers on the curves, 8 were under 0.1 eV, and the rest were 0.12 to 2.3 eV. So a high barrier or a small cross-section here doesn't show that the real capture is slow."}, "known_error": "A random sample, of 69 levels of 25 defects, was repeated in HSE06 in a cell about twice as large, at one k-point. In gaps over 2 eV the levels moved by 0.3% of the gap on average, the relaxation energies by 1.5% of their mean and the barriers by 5% of theirs. In narrower gaps those were 1.3%, 7% and 27%, the last mostly in a few cases. Cross-sections typically moved under twofold, but at worst by over 10⁵ (in Ge). By the later, fuller set of those repeats, about one in nine distances between the minima, and one in seven Huang–Rhys factors, moved by 10% or more. Searching 26 crossings in all coordinates changed their barriers by about 20% of their mean, and lowered 5 by over 0.1 eV. In a small cell, VASP's HSE06 repeated 172 sums of the two relaxation energies to 0.3% of their mean in the wider gaps, and to 0.5% in the narrower. In one more it ended in another electronic state, and was 55% higher. A barrier that rests on an extended curve is rough. Searching 61 defects again, with three times the random moves, found a lower state at 7 of their 183 stable charges (4%).", "definitions": "Q is the mass-weighted distance along the straight line from the higher charge's minimum (x = 0) to the lower's (x = 1). A charge's relaxation energy is its energy at the other's structure above its own minimum. Its phonon energy is from the cell's curvature along Q about that minimum, and its Huang–Rhys factor counts the phonons in its relaxation. A barrier on the curves is the least classical energy at which the two states meet, with the carrier at its band's edge. Tunnelling or a crossing off the line can make a real activation energy far lower, and a repulsive centre's field adds to it. Marcus's is (released − λ)²/4λ, for the mean relaxation energy λ, where the two are within twofold. A capture is inverted if it releases more than the final charge's relaxation energy. Light's energies are vertical ones, between the level and that band's edge. They're given where they lie in the gap and both charges keep the carrier on the defect, and don't show that it glows. A width is at half height, for a Gaussian. It takes one vibration along the line for all those in the cell, and so is narrower than they would give wherever soft and stiff ones both take part. A cross-section is for direct capture by many phonons alone, into one final structure, and is the coefficient over √(3kT/m), with the density-of-states mass. It leaves out capture through excited or hydrogen-like states, other vibrations, Auger capture and light, so a real one can be far larger. The carrier is taken to be in its band, though many oxides trap holes by themselves. A host's atom between the sites, with an empty site beside it, has sometimes just swung aside by about 1 Å, with its bonds whole. A small v is a vacancy.", "notes_with_values_in_HSE06_unless_they_name_another_method": ["Some of these results are doubtful; see the notes after them."], "band_gap_eV": {"HSE06": 8.11, "DD-r²SCAN": 10.15, "HISS": 9.45, "r²SCAN": 7.15}, "level_above_valence_band_eV": {"HSE06": 2.4, "DD-r²SCAN": 3.25, "HISS": 2.96, "r²SCAN": 1.39}, "distance_between_the_minima_u½Å": {"HSE06": 3.58, "DD-r²SCAN": 3.6, "HISS": 3.63, "r²SCAN": 3.48}, "longest_move_of_an_atom_Å": {"HSE06": 0.53, "DD-r²SCAN": 0.53, "HISS": 0.54, "r²SCAN": 0.52}, "part_of_each_relaxation_energy_from_ions_beyond_the_cell_eV": 0.39, "states": [{"charge": 3, "net_spin_μB": 0, "structure_in_HSE06": "One Ge lies on a 6-fold site of Al, with 5 O at 1.86 to 2.03 Å and 1 C at 1.99 Å. One C lies between the sites, with 2 O at 1.48 to 1.50 Å, 1 Ge at 1.99 Å and 2 Al at 2.06 to 2.17 Å. A 4-fold site of O is empty, 1.94 Å from the Ge and 1.05 Å from the C. Those two atoms are 1.99 Å apart. Of the host's other atoms, these have drawn apart: Al–O from 1.97 to 2.71 Å.", "relaxation_energy_eV": {"HSE06": 2.38, "DD-r²SCAN": 2.49, "HISS": 2.57, "r²SCAN": 2.04}, "phonon_energy_meV": {"HSE06": 76, "DD-r²SCAN": 76, "HISS": 80, "r²SCAN": 69}, "Huang_Rhys_factor": {"HSE06": 30.0, "DD-r²SCAN": 31.0, "HISS": 31.0, "r²SCAN": 27.0}}, {"charge": 2, "net_spin_μB": 1, "structure_in_HSE06": "One Ge lies on a 6-fold site of Al, with 5 O at 1.87 to 2.02 Å and 1 C at 1.90 Å. One C lies 0.59 Å from a 4-fold site of O, with 1 O at 1.49 Å, 1 Ge at 1.90 Å and 2 Al at 2.03 to 2.07 Å. Those two atoms are 1.90 Å apart. Of the host's other atoms, these have drawn apart: Al–O from 1.97 to 2.85 Å.", "relaxation_energy_eV": {"HSE06": 4.31, "DD-r²SCAN": 4.72, "HISS": 4.74, "r²SCAN": 4.25}, "phonon_energy_meV": {"HSE06": 52, "DD-r²SCAN": 54, "HISS": 54, "r²SCAN": 52}, "Huang_Rhys_factor": {"HSE06": 79.0, "DD-r²SCAN": 84.0, "HISS": 84.0, "r²SCAN": 78.0}}], "electron_capture": {"reaction": "C_O–Ge_Al(+3) + e⁻ → C_O–Ge_Al(+2)", "centre": "attractive", "energy_released_eV": {"HSE06": 5.71, "DD-r²SCAN": 6.9, "HISS": 6.49, "r²SCAN": 5.76}, "barrier_rests_on_an_extended_curve_in": "HSE06, DD-r²SCAN, HISS and r²SCAN", "barrier_on_the_curves_eV": {"HSE06": "0.2 to 0.4, by where the extension begins", "DD-r²SCAN": "0.5 to 0.9, by where the extension begins", "HISS": "0.3 to 0.7, by where the extension begins", "r²SCAN": "0.2 to 0.5, by where the extension begins"}, "Marcus's_barrier_eV": {"HSE06": 0.42, "DD-r²SCAN": 0.75, "HISS": 0.55}, "emitted_light_eV": {"HSE06": 1.4, "DD-r²SCAN": 2.17, "HISS": 1.74, "r²SCAN": 1.51}, "absorbed_light_that_frees_the_carrier_eV": {"HSE06": 8.09, "DD-r²SCAN": 9.39, "HISS": 9.05}, "no_cross_section": "The curves give none."}, "hole_capture": {"reaction": "C_O–Ge_Al(+2) + h⁺ → C_O–Ge_Al(+3)", "centre": "repulsive", "energy_released_eV": {"HSE06": 2.4, "DD-r²SCAN": 3.25, "HISS": 2.96, "r²SCAN": 1.39}, "barrier_on_the_curves_eV": {"HSE06": 0.0, "HISS": 0.05}, "Marcus's_barrier_eV": {"HSE06": 0.07, "DD-r²SCAN": 0.01, "HISS": 0.03}, "emitted_light_eV": {"DD-r²SCAN": 0.76, "HISS": 0.39}, "absorbed_light_that_frees_the_carrier_eV": {"HSE06": 6.72, "DD-r²SCAN": 7.97, "HISS": 7.7, "r²SCAN": 5.64}, "doubts_on_the_cross_section": "The coupling was taken at a minimum beyond the stretch over which the curves follow one orbital, so it may be another orbital's. A point charge overstates the repulsion of so heavy or weakly screened a carrier.", "direct_multiphonon_cross_section_at_300_K_cm²": {"HSE06": 2e-20, "DD-r²SCAN": 7.3e-22, "HISS": 7.4e-21, "r²SCAN": 6.1e-22}, "its_range_among_the_hybrids_in_decades": 1.4, "in_HSE06": {"coupling_eV_per_u½Å": 0.0098, "coupling_taken_at": "C_O–Ge_Al(+3)", "Sommerfeld_factor_at_300_K": 5.9e-06, "coefficient_at_300_K_cm³_per_s": 1.6e-13, "cross_section_cm²": {"150 K": 5.6e-22, "450 K": 1e-19}, "its_activation_energy_near_300_K_eV": 0.11}}, "agreement_between_methods": {"the_level_lies": {"in the gap's lower half": "HSE06, DD-r²SCAN, HISS and r²SCAN"}, "the_electron's_capture_is": {"inverted": "HSE06, DD-r²SCAN, HISS and r²SCAN"}, "the_hole's_capture_is": {"inverted": "HSE06, DD-r²SCAN and HISS", "not inverted": "r²SCAN"}, "range_of_λ_among_the_hybrids_as_percent_of_its_mean": 9}, "atoms_in_HSE06": {"orbital_that_takes_the_carrier": "By Löwdin's projections at x = 0.4 and one k-point, which can make like atoms differ, it has 53% on C1 (mostly p) and 21% on O2 (mostly p), and 0% on the half of the atoms that is furthest from the defect.", "bonds_and_near_distances_that_change_most_Å_from_+3_to_+2": ["O2–C1 1.504 → 2.467", "Al6–O2 2.491 → 1.995", "Al2–C1 2.169 → 2.028", "Al5–O2 1.953 → 1.844", "O10–Al7 2.059 → 1.954", "Al4–O9 1.863 → 1.965"], "columns": "atom | place at x = 0, in Å from the defect's middle | move to x = 1, in Å | moments at x = 0 and 1, in μB | Bader charges likewise", "nearest_atoms": ["Ge1 | -0.45 0.87 0.80 | -0.03 -0.03 0.08 | 0.00 0.04 | 2.37 2.40", "C1 | 0.14 -0.13 -0.82 | -0.10 -0.32 0.40 | 0.00 0.55 | -0.20 -0.79", "O1 | -0.96 -0.49 -1.72 | 0.07 0.00 0.14 | 0.00 0.06 | -1.43 -1.42", "O2 | 0.97 0.65 -1.80 | 0.34 0.03 -0.40 | 0.00 0.06 | -1.42 -1.69", "O3 | 0.51 2.31 0.11 | -0.02 -0.10 -0.06 | 0.00 0.02 | -1.59 -1.59", "O4 | -2.17 0.90 0.07 | -0.01 0.01 0.01 | 0.00 0.00 | -1.59 -1.60", "O5 | -1.17 2.00 2.17 | -0.01 0.01 0.02 | 0.00 0.00 | -1.60 -1.59", "O6 | 1.02 0.75 2.13 | -0.01 0.01 0.03 | 0.00 0.00 | -1.61 -1.61", "Al1 | 2.12 -0.71 -0.86 | -0.08 0.08 -0.05 | 0.00 0.05 | 2.56 2.56", "O7 | -1.11 -0.51 2.12 | -0.04 -0.01 0.08 | 0.00 0.02 | -1.61 -1.63", "Al2 | -0.29 -2.19 -1.33 | 0.02 -0.05 0.00 | 0.00 0.04 | 2.58 2.57", "Al3 | -0.48 -2.12 1.46 | -0.02 0.04 -0.05 | 0.00 0.04 | 2.58 2.58", "O8 | -1.78 -1.98 0.05 | -0.09 -0.05 0.02 | 0.00 0.05 | -1.71 -1.70", "Al4 | -0.46 0.84 -3.08 | 0.13 -0.02 0.08 | 0.00 0.01 | 2.59 2.59", "Al5 | 1.98 2.21 -1.21 | 0.02 -0.06 -0.11 | 0.00 0.01 | 2.59 2.59", "Al6 | 2.00 -0.76 -3.58 | -0.01 0.11 0.06 | 0.00 0.00 | 2.58 2.59", "O9 | -1.89 0.70 -4.27 | 0.03 0.00 0.04 | 0.00 0.00 | -1.72 -1.72", "O10 | 2.82 0.73 -4.26 | 0.07 0.01 -0.07 | 0.00 0.00 | -1.72 -1.72", "Al7 | 4.34 0.73 -5.65 | -0.01 0.01 0.00 | 0.00 0.00 | 2.59 2.59"]}, "curves_in_HSE06": {"columns": "x | Q in u½Å | the cell's energy in eV above its own minimum, of C_O–Ge_Al(+3) | of C_O–Ge_Al(+2). Brackets mark a point that the curve leaves out, as one charge's electrons are changing their state there or before it, and a dash one that wasn't obtained.", "points": ["-0.39 | -1.40 | 2.676 | –", "-0.31 | -1.13 | 1.455 | –", "-0.23 | -0.81 | 0.619 | –", "-0.18 | -0.64 | 0.353 | (4.751)", "0.00 | 0.00 | 0.000 | (3.917)", "0.20 | 0.72 | 0.212 | 2.665", "0.40 | 1.43 | 0.611 | 1.487", "0.60 | 2.15 | 1.040 | 0.654", "0.80 | 2.87 | 1.485 | 0.164", "1.00 | 3.58 | 1.989 | 0.000", "1.19 | 4.25 | 2.567 | 0.146", "1.37 | 4.93 | 3.335 | 0.611", "1.56 | 5.60 | 4.341 | 1.416", "1.75 | 6.27 | 5.683 | 2.625"]}, "host_crystal": {"primitive_cell_Å": ["-4.7596 0.0000 0.0000", "2.3798 -4.1219 0.0000", "-2.3798 1.3740 4.3321"], "supercell_matrix": [[-2, -3, -1], [0, 2, -1], [3, 0, -1]], "nearest_image_Å": 12.7, "means_over_directions_in_r²SCAN": {"optical_permittivity": 3.1, "static_permittivity": 10.1, "mean_longitudinal_optical_phonon_meV": 108}, "masses_of_one_band_and_valley_in_HSE06": {"electron": {"density_of_states": 0.38, "harmonic_mean": 0.38}, "hole": {"density_of_states": 2.1, "harmonic_mean": 0.9}}}, "notes_on_the_results": {"notes_with_values_in_HSE06_unless_they_name_another_method": ["This C_O–Ge_Al(+3) lies 0.19 eV above the lowest that was found at that charge, and so is metastable. The level between the two charges' lowest states is at 2.60 eV from the valence band's edge.", "In C_O–Ge_Al(+3), C has left its site.", "At the other charge's structure C_O–Ge_Al(+3) has a lower electronic state than the one whose values are given: by 0.08 eV in DD-r²SCAN (net spin 0 μB).", "C_O–Ge_Al(+2) is never the lowest charge (a negative U), by at least 0.06 eV: +3 and +1 are equal at 2.54 eV from the valence band's edge.", "In HSE06, DD-r²SCAN, HISS and r²SCAN the range of the electron's barrier includes an extension from a point at which two orbitals seem to mix, which tends to be too high.", "In HSE06, DD-r²SCAN, HISS and r²SCAN the carrier changes its orbital on the defect between the minima. The curves keep to one orbital, so barriers beyond that change are less sure."]}, "run_times": ["HSE06 relaxation and search for lower electronic states in our DFT code, 4 runs (190 atoms): 19 to 32 s each on one H100.", "HSE06 in our DFT code: both charges' relaxations, the points of both curves, and the searches for lower electronic states (190 atoms): 161 s on one H100.", "HSE06 relaxation of the perfect supercell, and band edges in the primitive cell, in our DFT code (190 atoms): 22 s on one H200.", "HSE06 electron–phonon couplings with the band edges in our DFT code (190 atoms): 100 s on one H100.", "DD-r²SCAN in our DFT code: both charges' relaxations, the points of both curves, and the searches for lower electronic states (190 atoms): 250 s on one H100.", "DD-r²SCAN relaxation of the perfect supercell, and band edges in the primitive cell, in our DFT code (190 atoms): 14 s on one H200.", "HISS in our DFT code: both charges' relaxations, the points of both curves, and the searches for lower electronic states (190 atoms): 258 s on one H100.", "HISS relaxation of the perfect supercell, and band edges in the primitive cell, in our DFT code (190 atoms): 28 s on one H200.", "r²SCAN in our DFT code: both charges' relaxations, the points of both curves, and the searches for lower electronic states (190 atoms): 849 s on 32 vCPUs (AMD EPYC 9755).", "r²SCAN relaxation of the perfect supercell, and band edges in the primitive cell, in our DFT code (190 atoms): 12 s on 32 vCPUs (AMD EPYC)."]}